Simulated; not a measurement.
{"formula": "Ag2CdSiSe3S", "space_group": "Cm", "property": "point defect", "of": {"defect": "S vacancy"}, "method": {"name": "DD-RSH-CAM supercell at one k-point, with the atoms held where r²SCAN+rVV10 left them after a search in PBEsol, and corrected for its size", "program": "VASP 6.6.1, with our DFT code for the band gap and the permittivities, and pydefect 0.10.1 for the correction", "known_error": "Seven anion vacancies' levels were 0.2 eV from measured ones on average."}, "notes": ["Charges from +2 to −2 were calculated, in a supercell of 48 atoms whose images lie 10.8 Å apart. There, at one mean-value k-point, away from Γ, VASP relaxed 14 defect structures with PBEsol, and then, with r²SCAN+rVV10, the best at each charge that the defect held. A relaxation stops, often at its first step in the second functional, once it is predicted to gain under 4 meV more in the first or 8 meV in the second, and that gain is counted. One that runs out of steps may have up to 50 meV left. The size correction (after Kumagai and Oba) uses a static permittivity of 8.9 to 10.6 by axis.", "Only the nearest neighbours are listed, so longer bonds may be left out.", "The remaining notes are on the crystal's structure and ground state.", "r²SCAN+rVV10 puts Cu's and Ag's filled d levels too high, so such a compound's gap is typically 0.6 to 1.1 eV too narrow, and can close."], "structure": {"cell": {"a": 8.05, "b": 8.149, "c": 7.134, "beta": 123.69}, "sites": [["Ag", "4b", 0, 0.2303, 0], ["Cd", "2a", 0.5122, 0, 0.4839], ["Si", "2a", 1.0114, 0, 0.4836], ["Se", "2a", 0.6703, 0, 0.2408], ["Se", "4b", 0.1157, 0.2221, 0.7178], ["S", "2a", 0.1257, 0, 0.2758]], "relaxed_in": "r²SCAN+rVV10", "starting_structure": "a calculated one from the Open Quantum Materials Database"}, "values": {"host_band_gap_eV": 1.92, "stable_charges": [2, 0, -1], "transition_levels": [{"charges": "+2/0", "above_valence_band_eV": 0.53, "below_conduction_band_eV": 1.38}, {"charges": "0/-1", "above_valence_band_eV": 1.62, "below_conduction_band_eV": 0.29}]}, "ground_state": {"method": "r²SCAN+rVV10", "program": "our DFT code", "energy_above_hull_meV_per_atom": 43, "magnetic_order": "none"}, "notes_on_the_results": {"notes": ["VASP then ran DD-RSH-CAM on five of the defect's structures and on the perfect cell, with the atoms held. Those are the states that were stable in r²SCAN or might become so, and the hybrid hasn't tested any other charge. The valence-band top is the perfect cell's highest level, moved by r²SCAN's step from its k-point to the true top, and the gap of 1.9 eV is DD-RSH-CAM's by our DFT code. DD-RSH-CAM's share of exact exchange falls from 100% at short range to 15% at long range, which is the inverse of the crystal's electronic permittivity, and is half way between at 0.4 Å.", "As the Fermi level rises through the gap, the defect's charge goes from +2 to 0, then −1. (+2/0) lies 0.53 eV above the valence-band top and 1.38 eV below the conduction-band bottom. It takes more than one electron at once (negative U), and there the charge +1 lies 0.52 eV higher. (0/−1) lies 1.62 eV above the valence-band top and 0.29 eV below the conduction-band bottom.", "Counting from the valence-band top, the study from r²SCAN+rVV10's energies, in HSE06's gap of 1.5 eV, has (+2/0) at 0.03 eV; (0/−1) at 1.26 eV. That puts (+2/0) 1.49 eV and (0/−1) 0.25 eV below HSE06's conduction-band bottom.", "At a charge of +2, its nearest Si (at first 2.14 Å away) moves about 0.75 Å outwards, its 2 nearest Ag (at first 2.49 Å away) move about 0.8 Å outwards, and its nearest Cd (at first 2.60 Å away) moves about 0.75 Å outwards. At a charge of 0, one Ag atom nearby moves 1.5 Å towards the site, and then has 1 Se at 2.62 Å, 1 Si at 2.64 Å, 1 Ag at 2.70 Å and 1 Cd at 3.02 Å, while one other Ag atom moves 1.5 Å towards the site. At a charge of −1, with one unpaired electron and 55% of the atoms' spin on one Cd, one Si and two Ag, one Ag atom nearby moves 1.4 Å towards the site, and then has 1 Se at 2.63 Å, 1 Si at 2.66 Å, 1 Ag at 2.67 Å and 1 Cd at 2.82 Å, while one other Ag atom moves 1.4 Å towards the site."]}, "run_times": {"this_property": ["Our DFT code, r²SCAN DFPT permittivity and Born charges with their ground state (8 atoms, 128 k-points, 432-point k-mesh for the density and further k-points of its own for the field's response): 2.3 min on 16 vCPUs (AMD EPYC).", "Our DFT code, RPA@r²SCAN dielectric matrix at one q-point with its ground state (8 atoms, 4 k-points, 812 empty bands, 150 eV screening cutoff): 22 s on 16 vCPUs (AMD EPYC).", "Our DFT code, DD-RSH-CAM single point (8 atoms, 75 k-points): 84 s on 16 vCPUs (AMD EPYC).", "Our DFT code, DD-RSH-CAM's screened stand-in single point with band energies (8 atoms, 75 k-points, bands at 2 k-points): 2.0 min on 16 vCPUs (AMD EPYC).", "Our DFT code, r²SCAN single point, 2 runs (8 atoms): 14 s (60 k-points) and 16 s (200 k-points) on 4 vCPUs.", "Our DFT code, r²SCAN single point with band energies, 3 runs (8 atoms): from 15 s (128 k-points, bands at 10 k-points) to 46 s (128 k-points, bands at 173 k-points) on 4 vCPUs, summing to 81 s.", "Our DFT code, HSE06 single point with band energies (8 atoms, 75 k-points, bands at 2 k-points): 1.7 min on 16 vCPUs (AMD EPYC).", "Our DFT code, r²SCAN DFPT Γ-point phonons, permittivity and Born charges with their ground state (8 atoms, 128 k-points, 432-point k-mesh for the density and further k-points of its own for the field's response): 2.0 min on 16 vCPUs (AMD EPYC).", "pydefect, finite-size charge corrections, 19 runs: 2 to 3 s each on 4 vCPUs (AMD EPYC), summing to 46 s.", "Its runs, timed or not, include those on the perfect crystal, and the semilocal search for the defect's structures."]}}